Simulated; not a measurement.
{"material": "YNi2Ge2", "structure_type": "space group I4/mmm", "space_group": "I4/mmm (139)", "method": "Plane-wave PAW DFT, on a perfect, fully ordered crystal. r²SCAN, PBEsol and RPBE each relaxed it at 0 K within its space group, and searched its primitive cell for a lower electronic or magnetic state. Each keeps its own lattice. The main method is r²SCAN, whose lattice and moments any further method takes, with no such search. Spin–orbit coupling is left out unless it's named. The linearised Boltzmann equation was solved with harmonic phonons and their couplings from density-functional perturbation theory. It leaves out thermal expansion, anharmonicity, defects, and scattering by other electrons or by spins. A mean resistivity is that of the mean conductivity. A mean free path is the Fermi surface's ρλ over the resistivity, unless it's weighted by the current.", "lab_check": "This method missed its lab check. At room temperature the main method differed from the measured phonon-limited resistivities of 10 compounds by a factor of 1.6 on average (7 too low). Studies of one compound can differ by 70%. It differed from 16 less certain values, most of which include defects' resistance, by a factor of 1.9 on average (15 too low).", "conventional_cell_by_method": {"r²SCAN": {"a_A": 4.0383, "c_A": 9.7522}, "PBEsol": {"a_A": 4.0105, "c_A": 9.7092}, "RPBE": {"a_A": 4.1058, "c_A": 9.9174}}, "primitive_cell_in_r²SCAN": {"vectors_A": [[-2.0191, 2.0191, 4.8761], [2.0191, -2.0191, 4.8761], [2.0191, 2.0191, -4.8761]], "fractional_sites": [["Y", 0.0, 0.0, 0.0], ["Ni", 0.75, 0.25, 0.5], ["Ni", 0.25, 0.75, 0.5], ["Ge", 0.3706, 0.3706, 0.0], ["Ge", 0.6294, 0.6294, 0.0]]}, "by_method": {"r²SCAN": {"resistivity_uohm_cm": {"295 K": {"along a": 29.1, "along c": 15.1, "mean": 22.2}, "373 K": {"along a": 37.5, "along c": 19.4, "mean": 28.6}, "673 K": {"along a": 66.6, "along c": 34.9, "mean": 51.1}}, "at_295_K": {"mean_free_path_nm": {"along a": 4.24, "along c": 6.21}, "current_weighted_mean_free_path_nm": {"along a": 5.69, "along c": 7.08}}, "on_the_0_K_Fermi_surface": {"electron_phonon_coupling": 0.449, "transport_coupling": {"along a": 0.542, "along c": 0.419}, "log_mean_phonon_meV": 12.8, "squared_plasma_energy_eV2": {"along a": 19.6, "along c": 32.0}}}, "PBEsol": {"resistivity_uohm_cm": {"295 K": {"along a": 29.3, "along c": 15.0, "mean": 22.2}, "373 K": {"along a": 37.2, "along c": 19.2, "mean": 28.3}, "673 K": {"along a": 65.2, "along c": 33.7, "mean": 49.7}}, "at_295_K": {"mean_free_path_nm": {"along a": 4.19, "along c": 5.88}, "current_weighted_mean_free_path_nm": {"along a": 5.55, "along c": 6.7}}, "on_the_0_K_Fermi_surface": {"electron_phonon_coupling": 0.438, "transport_coupling": {"along a": 0.517, "along c": 0.427}, "log_mean_phonon_meV": 12.7, "squared_plasma_energy_eV2": {"along a": 18.7, "along c": 32.0}}}, "RPBE": {"resistivity_uohm_cm": {"295 K": {"along a": 32.4, "along c": 16.7, "mean": 24.7}, "373 K": {"along a": 41.3, "along c": 21.4, "mean": 31.5}, "673 K": {"along a": 72.3, "along c": 37.5, "mean": 55.2}}, "at_295_K": {"mean_free_path_nm": {"along a": 3.96, "along c": 5.6}, "current_weighted_mean_free_path_nm": {"along a": 5.15, "along c": 6.32}}, "on_the_0_K_Fermi_surface": {"electron_phonon_coupling": 0.434, "transport_coupling": {"along a": 0.514, "along c": 0.423}, "log_mean_phonon_meV": 11.9, "squared_plasma_energy_eV2": {"along a": 17.2, "along c": 29.2}}}, "r²SCAN with spin–orbit coupling": {"resistivity_uohm_cm": {"295 K": {"along a": 29.3, "along c": 15.3, "mean": 22.4}, "373 K": {"along a": 37.5, "along c": 19.7, "mean": 28.8}, "673 K": {"along a": 66.8, "along c": 35.2, "mean": 51.4}}, "at_295_K": {"mean_free_path_nm": {"along a": 4.23, "along c": 6.18}, "current_weighted_mean_free_path_nm": {"along a": 5.65, "along c": 7.02}}, "on_the_0_K_Fermi_surface": {"electron_phonon_coupling": 0.448, "transport_coupling": {"along a": 0.537, "along c": 0.418}, "log_mean_phonon_meV": 12.8, "squared_plasma_energy_eV2": {"along a": 19.4, "along c": 31.5}}}}, "mean_resistivity_at_295_K": {"range_across_methods_as_percent_of_their_mean": 11.0, "over_copper's_in_the_same_functional": {"r²SCAN": 13.4, "PBEsol": 13.7, "RPBE": 13.2, "r²SCAN with spin–orbit coupling": 13.5}}, "convergence_in_r²SCAN_at_295_K": {"meshes": {"electrons": [20, 20, 20], "phonons": [4, 4, 4], "scattering": [16, 16, 16]}, "compared_with": "only a scattering mesh of half the divisions", "largest_change_of_the_resistivity_along_an_axis_percent": 0.4}, "run_times": ["r²SCAN relaxation of the crystal, with a search for lower electronic states, in the DFT code (5 atoms): 286 s on 32 vCPUs (Intel Xeon).", "PBEsol relaxation of the crystal, with a search for lower electronic states, in the DFT code (5 atoms): 249 s on 32 vCPUs (Intel Xeon).", "RPBE relaxation of the crystal, with a search for lower electronic states, in the DFT code (5 atoms): 142 s on 32 vCPUs (AMD EPYC).", "r²SCAN phonons and phonon-limited resistivity, in the DFT code, 2 runs (5 atoms): 2,213 to 3,199 s each on 32 vCPUs (Intel Xeon).", "PBEsol phonons and phonon-limited resistivity, in the DFT code, 2 runs (5 atoms): 1,213 to 1,707 s each on 32 vCPUs (AMD EPYC 9755, Intel Xeon).", "RPBE phonons and phonon-limited resistivity, in the DFT code, 2 runs (5 atoms): 1,448 to 1,658 s each on 32 vCPUs (AMD EPYC 9755, Intel Xeon).", "r²SCAN with spin–orbit coupling phonons and phonon-limited resistivity, in the DFT code, 2 runs (5 atoms): 539 to 599 s each on one H100."]}